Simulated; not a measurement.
{"formula": "BaNiRuAs2", "space_group": "I-4m2", "property": "magnetic moments under pressure", "method": {"name": "r²SCAN, from cells of slightly less and more volume with the shape and atoms relaxed, at 0 K", "program": "dft", "known_error": "In our tests of r²SCAN on three strongly magnetic metals, the net moment's fall with pressure was within 12% of the measured one in two of them, but three times too small in YFe₂, and in 29 crystals whose d ln m/d ln V was 1 or more, another meta-GGA found no magnetic order in half, and typically differed by a factor of two in the rest."}, "caution": "The crystal's structure or ground state is in some doubt; see the notes after the results.", "structure": {"cell": {"a": 3.992, "c": 12.989}, "sites": [["Ba", "2a", 0, 0, 0], ["Ni", "2c", 0, 0.5, 0.25], ["Ru", "2d", 0, 0.5, 0.75], ["As", "4e", 0, 0, 0.3516]], "relaxed_in": "r²SCAN", "starting_structure": "a calculated one, made by putting other elements into a structure from the Materials Project or the Crystallography Open Database and relaxing it with the learned potential PET-OMat"}, "values": {"log_moment_slope_with_log_volume": 9.9, "hydrostatic_bulk_modulus_GPa": 72.4}, "ground_state": {"method": "r²SCAN", "program": "dft", "energy_above_hull_meV_per_atom": 38, "magnetic_order": "ferromagnetic", "kind_of_order_is_decided_in_this_method": false}, "notes_on_the_results": {"notes": ["With 2% less and more volume (steps of 0.02 in ln V), and the shape and atoms relaxed, in the same magnetic order, the pressure changes by +1.47 and −1.43 GPa, which is a bulk modulus of 72.4 GPa. Each 1% of volume changes a by 0.39% and c by 0.23%.", "The integral of the spin density's size, which is 0.11 μB per atom, changes by −23.11% when squeezed and by +16.49% when stretched, so d ln m/d ln V is 9.90. The net moment changes by −0.119 and +0.085 μB per formula unit.", "The remaining notes are on the crystal's structure and ground state.", "The magnetic order is undecided, since the lowest states are too close to rank with confidence. DFT often gives a metal weak moments that the real one lacks, so this one's may not be real."]}, "run_times": {"this_property": ["r²SCAN relaxation in a fixed cell, 7 runs (5 atoms, 972 k-points, spin-polarised): from 14 s to 30 s (both of those: 3 steps) on 16 vCPUs, summing to 2.2 min."]}}